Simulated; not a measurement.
{"formula": "Nb3Ru5B2", "space_group": "P4/mbm", "property": "optical response and colour of a metal", "method": {"name": "r²SCAN", "program": "dft", "known_error": "In our tests on 21 metals, its reflectance near 633 nm missed the measured one by 4 percentage points in the median, but by 19 to 28 in copper, TiN and AuAl₂, and in an earlier test by 38 in VN."}, "notes": ["The spectrum is that of independent particles, without local fields or spin–orbit coupling. The free electrons' damping isn't calculated, but taken as 0.1 eV. The transitions between bands are smeared by 0.1 eV, and their lifetimes, which would smooth peaks and dips, are left out.", "A reflectance is a flat surface's at normal incidence, and the colour is that of its mirror reflection in daylight. They and ε are means over polarisations. The film is free-standing and has that mean ε, and the sunlight is AM1.5G. The sphere is far smaller than the wavelength, and a value for a range is a mean over photon energy.", "The lowest plasmon is taken as the first energy at which ε₁ rises through zero with an ε₂ under 2, or under 5 if that zero is sharp."], "caution": "Some of these results are doubtful; see the notes after them.", "structure": {"cell": {"a": 9.407, "c": 2.999}, "sites": [["Nb", "2a", 0, 0, 0], ["Nb", "4g", 0.1762, 0.6762, 0], ["Ru", "2c", 0, 0.5, 0.5], ["Ru", "8j", 0.0713, 0.2184, 0.5], ["B", "4g", 0.3786, 0.8786, 0]], "relaxed_in": "r²SCAN", "starting_structure": "a calculated one from the Materials Project"}, "values": {"unscreened_plasma_energy_of_free_electrons_eV": 2.72, "least_unscreened_plasma_energy_over_polarisations_eV": 1.24, "polarisation_of_plasmon_and_onset": "along c", "lowest_plasmon_eV": null, "interband_onset_eV": 0.38, "reflectance_percent": {"450 nm": 59, "550 nm": 58, "633 nm": 57, "650 nm": 57}, "permittivity_at_633_nm": {"ε1": 26, "ε2": 32}, "interband_ε2": {"0.5 eV": 3.7, "0.75 eV": 6.9, "1 eV": 18, "1.25 eV": 26, "1.5 eV": 27, "2 eV": 32, "3 eV": 33, "5 eV": 17}, "colour_CIELAB": {"L*": 81, "a*": 0, "b*": -1, "C*": 1}, "sunlight_absorbed_by_an_opaque_piece_percent": 43, "daylight_through_a_10_nm_film_percent": 11, "width_of_hyperbolic_range_eV": 0.3, "absorption_of_a_small_sphere_in_water_um2_per_um3": {"400 to 700 nm": 5.8, "700 to 1350 nm": 1.8}, "mean_interband_ε2_from_800_to_2500_nm": 17}, "ground_state": {"method": "r²SCAN", "program": "dft", "energy_above_hull_meV_per_atom": 0, "magnetic_order": "none"}, "notes_on_the_results": {"notes": ["The free electrons' plasma energy is 2.72 eV (1.2 across c and 4.4 along c). The plasmon is given for light polarised along c, where the crystal conducts best. That polarisation's ε₁ first rises through zero at 0.67 eV, but with an ε₂ of 8.9 that is too damped to count as a plasmon. That polarisation has no plasmon up to 24 eV.", "Up to 8 eV, the mean ε₂ of the transitions between bands has a local peak of 35 at 2.6 eV. For light polarised along c, the ε₂ of the transitions between bands first reaches 1 at 0.38 eV.", "The absorption of a small sphere of it in water has no strong, clear peak between 0.5 and 5 eV, but rises to 30 μm² per μm³ by 5 eV. The sphere's plasmon needs ε₁ near −3.5 and a small ε₂.", "From 0.3 eV, the lowest energy that is looked at, to 0.60 eV the crystal is hyperbolic: ε₁ is negative for one polarisation and positive for another, and in both larger in size than ε₂. The loss matters least at 0.38 eV, where ε is 30 + 8.1i across c and −85 + 33i along c. Its upper end is set by the negative ε₁, and just beyond it ε is −9.0 + 10i along c.", "Its free electrons move almost only along one direction. Such a metal often opens a gap by a Peierls distortion, which needs a larger cell or less symmetry than the relaxation allows."]}, "run_times": {"this_property": ["r²SCAN single point with independent-particle optics (20 atoms, 256 k-points, 163 empty bands): 71 min on 4 vCPUs (AMD EPYC)."]}}